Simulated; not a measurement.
{"material": "amorphous La₀.₇P₀.₃O₁.₈ on GaN", "family": "amorphous insulators on GaN and silicon carbide", "design": {"channel": "GaN", "host": "La", "guest": "P", "share": 0.3, "nitrogen": 0}, "what": "one cell of amorphous La₀.₇P₀.₃O₁.₈", "formula": "La24O61P10", "method": "Quenched from the melt with the learned potential PET-MAD, which also gave the vibrations, and relaxed with its cell in r²SCAN (our DFT code). The gap with vibrations is from one snapshot, so its difference from the gap at rest is noisy. A gap is at Γ. It passes over one filled level for every 20 anions, and up to as many empty ones that are spread over fewer than ten atoms. The optical permittivity is from r²SCAN in VASP.", "check_against_measurements": {"summary": "Barriers for holes were compared with 18 photoemission values from three groups, mostly of simple oxides on GaN. A change of insulator within one group's values was 0.63 eV off, against 1.03 eV for predicting no change, but among the metal oxides alone it was hardly better than predicting no change. Barriers for electrons failed the same check (1.6 eV off, no better than no change), and oxynitrides, the interface's own dipole and the other properties are unchecked.", "properties": {"barrier for holes": {"bar": "missed, with an error in a change of 0.63 eV, where 0.5 was allowed and predicting no change gives 1.03", "least_change_taken_as_resolved": "0.65 eV"}}, "failed": {"barrier for electrons": "an error in a change of 1.63 eV, against a bar of 0.50 and 1.60 for predicting no change"}}, "known_limit": "Against 12 measured cases on GaN and SiC, ten of this method's conduction edges were within about 0.8 eV, as often high as low. MgO's was about 3 eV too low, and that of an oxide of Al and Ti 1.5 eV too high. So a change in the barrier for electrons between insulators was no better than predicting none.", "caveats": ["By our own rule, a cell is partly crystallised if its cations' strongest Bragg peak is over half a perfect crystal's. Glassy ones have 0.15 to 0.4 of it, and some lie between.", "The hybrid's gaps of these glasses can miss those of real films by about 2 eV either way. Silica's is 9.9 eV against a measured 8.9 (Afanas'ev and Stesmans, 2000), and MgO's barriers on GaN are 2.3 eV for holes and 0.1 for electrons, against a measured 1.2 and 2.8 (Supardan and colleagues, 2019)."], "quench_ps": 13.8, "partly_crystallised": false, "density_g_cm3": 5.217, "optical_permittivity_zz": 3.455, "gap_ev": {"r2scan": 4.713, "hse06": 5.826, "dielectric_dependent_pbe0": 6.928, "dielectric_dependent_pbe0_with_vibrations": 6.677}, "cations": {"La": {"anions_around": 7.292, "median_bond_angstrom": 2.533}, "P": {"anions_around": 4.0, "median_bond_angstrom": 1.54}}, "largest_force_left_ev_angstrom": 0.034, "structure_from_learned_potential": {"lattice_angstrom": [[11.383, 0.0, 0.0], [0.0, 11.383, 0.0], [0.0, 0.0, 11.383]], "sites_fractional": [["P", 0.6423, 0.6797, 0.4306], ["La", 0.3549, 0.321, 0.1233], ["O", 0.4606, 0.0719, 0.7988], ["La", 0.5108, 0.8477, 0.7065], ["O", 0.7056, 0.9321, 0.7], ["O", 0.0462, 0.0173, 0.7885], ["O", 0.7202, 0.4374, 0.9063], ["La", 0.3856, 0.6423, 0.1881], ["O", 0.7638, 0.7182, 0.3842], ["P", 0.0507, 0.4408, 0.0921], ["O", 0.5488, 0.3795, 0.0699], ["O", 0.3608, 0.5183, 0.0089], ["La", 0.9603, 0.1995, 0.543], ["O", 0.1191, 0.8073, 0.8115], ["O", 0.7056, 0.8103, 0.964], ["O", 0.1493, 0.3546, 0.0579], ["O", 0.5852, 0.2989, 0.2686], ["O", 0.388, 0.2563, 0.9071], ["O", 0.9704, 0.8992, 0.0295], ["O", 0.9961, 0.5758, 0.4432], ["La", 0.9813, 0.6071, 0.6586], ["O", 0.998, 0.1158, 0.0827], ["La", 0.2317, 0.6332, 0.9039], ["O", 0.2523, 0.7534, 0.0673], ["La", 0.6175, 0.1363, 0.644], ["O", 0.4851, 0.9933, 0.5744], ["P", 0.5903, 0.7399, 0.9478], ["O", 0.6006, 0.6614, 0.8388], ["O", 0.8316, 0.0007, 0.1712], ["O", 0.1854, 0.6498, 0.5907], ["La", 0.2975, 0.1323, 0.573], ["P", 0.486, 0.1604, 0.898], ["P", 0.7301, 0.3862, 0.6183], ["La", 0.0649, 0.7393, 0.1782], ["O", 0.5994, 0.2263, 0.8577], ["O", 0.7747, 0.1007, 0.5141], ["O", 0.786, 0.2861, 0.6931], ["La", 0.8214, 0.5867, 0.9974], ["O", 0.2374, 0.982, 0.8811], ["O", 0.9479, 0.8031, 0.6152], ["O", 0.0577, 0.3883, 0.6163], ["La", 0.1195, 0.1004, 0.2925], ["La", 0.8143, 0.2662, 0.9147], ["La", 0.8493, 0.4793, 0.3625], ["O", 0.8337, 0.0503, 0.9529], ["O", 0.714, 0.4646, 0.1902], ["O", 0.5499, 0.7031, 0.3343], ["La", 0.4982, 0.4005, 0.445], ["O", 0.0703, 0.5632, 0.035], ["O", 0.6618, 0.9554, 0.345], ["O", 0.1682, 0.2329, 0.4436], ["O", 0.2758, 0.0011, 0.4132], ["O", 0.361, 0.5384, 0.534], ["P", 0.3208, 0.6498, 0.599], ["La", 0.6998, 0.8198, 0.193], ["O", 0.0059, 0.018, 0.4733], ["O", 0.0101, 0.298, 0.8164], ["O", 0.7299, 0.2562, 0.1147], ["O", 0.2042, 0.2662, 0.7337], ["O", 0.3642, 0.7641, 0.5408], ["O", 0.3662, 0.6506, 0.7268], ["La", 0.15, 0.1692, 0.937], ["P", 0.1058, 0.3588, 0.739], ["La", 0.1751, 0.4866, 0.4066], ["La", 0.8035, 0.9005, 0.5119], ["O", 0.7061, 0.3313, 0.4952], ["O", 0.9319, 0.398, 0.0449], ["O", 0.4642, 0.2351, 0.5402], ["O", 0.8182, 0.4853, 0.6019], ["O", 0.6478, 0.5488, 0.4514], ["O", 0.8988, 0.6722, 0.8354], ["O", 0.216, 0.944, 0.6646], ["O", 0.8602, 0.6941, 0.1636], ["O", 0.6092, 0.4195, 0.668], ["La", 0.4596, 0.9026, 0.3946], ["La", 0.5294, 0.4532, 0.8673], ["La", 0.8762, 0.8697, 0.8194], ["P", 0.1541, 0.9337, 0.7843], ["O", 0.2526, 0.1299, 0.117], ["O", 0.4613, 0.8568, 0.1933], ["O", 0.4981, 0.1027, 0.018], ["O", 0.6145, 0.7571, 0.5374], ["O", 0.5813, 0.6641, 0.0596], ["O", 0.4846, 0.822, 0.9277], ["La", 0.7452, 0.1472, 0.3135], ["La", 0.3542, 0.9447, 0.0602], ["O", 0.1411, 0.4764, 0.7938], ["La", 0.1327, 0.8508, 0.4785], ["O", 0.3554, 0.4417, 0.2848], ["P", 0.9091, 0.015, 0.0606], ["P", 0.6468, 0.3532, 0.1581], ["O", 0.2172, 0.6625, 0.3104], ["O", 0.0935, 0.9, 0.2832], ["O", 0.9057, 0.2656, 0.3616], ["O", 0.0462, 0.4582, 0.2262]]}, "structure_after_r2scan": {"lattice_angstrom": [[11.22, 0.221, 0.143], [0.221, 11.51, 0.027], [0.143, 0.027, 11.392]], "sites_fractional": [["P", 0.6343, 0.6772, 0.4376], ["La", 0.3474, 0.2771, 0.1776], ["O", 0.4709, 0.0689, 0.8214], ["La", 0.4889, 0.8627, 0.7091], ["O", 0.693, 0.9281, 0.7014], ["O", 0.0546, 0.0324, 0.7838], ["O", 0.7217, 0.4378, 0.9246], ["La", 0.3901, 0.6304, 0.1696], ["O", 0.7542, 0.7175, 0.3819], ["P", 0.0579, 0.4384, 0.0975], ["O", 0.5269, 0.3802, 0.0867], ["O", 0.3665, 0.5522, 0.9779], ["La", 0.9358, 0.2049, 0.5473], ["O", 0.1287, 0.8246, 0.7942], ["O", 0.7219, 0.7969, 0.9558], ["O", 0.1624, 0.353, 0.0667], ["O", 0.556, 0.2634, 0.2702], ["O", 0.3772, 0.2457, 0.9309], ["O", 0.9708, 0.8967, 0.023], ["O", 0.987, 0.5696, 0.4412], ["La", 0.9769, 0.6027, 0.6443], ["O", 0.9845, 0.1153, 0.0669], ["La", 0.2107, 0.6442, 0.8935], ["O", 0.2422, 0.7632, 0.0645], ["La", 0.6029, 0.1439, 0.6533], ["O", 0.477, 0.0037, 0.5673], ["P", 0.6023, 0.7352, 0.9367], ["O", 0.6098, 0.6609, 0.8265], ["O", 0.8192, 0.9957, 0.156], ["O", 0.1791, 0.6514, 0.5839], ["La", 0.2923, 0.1418, 0.5338], ["P", 0.4872, 0.1592, 0.9197], ["P", 0.7351, 0.386, 0.6397], ["La", 0.0645, 0.7474, 0.1859], ["O", 0.5953, 0.2301, 0.8765], ["O", 0.7645, 0.0947, 0.5138], ["O", 0.7807, 0.2729, 0.7071], ["La", 0.8366, 0.5861, 0.9776], ["O", 0.2422, 0.9852, 0.8861], ["O", 0.9431, 0.8146, 0.6066], ["O", 0.0673, 0.3749, 0.6001], ["La", 0.1004, 0.099, 0.2856], ["La", 0.8167, 0.2655, 0.9263], ["La", 0.8482, 0.5153, 0.3252], ["O", 0.8267, 0.0455, 0.9393], ["O", 0.6586, 0.4479, 0.2477], ["O", 0.5408, 0.6824, 0.3419], ["La", 0.5153, 0.4108, 0.4426], ["O", 0.0757, 0.5604, 0.0425], ["O", 0.6588, 0.9474, 0.338], ["O", 0.2325, 0.2511, 0.3558], ["O", 0.2793, 0.9919, 0.3848], ["O", 0.3665, 0.5454, 0.5312], ["P", 0.3163, 0.6548, 0.5943], ["La", 0.6952, 0.8137, 0.1856], ["O", 0.0813, 0.0728, 0.5043], ["O", 0.0152, 0.3001, 0.8081], ["O", 0.7257, 0.2705, 0.1281], ["O", 0.219, 0.2696, 0.7263], ["O", 0.35, 0.7699, 0.5338], ["O", 0.3571, 0.6616, 0.7216], ["La", 0.163, 0.1799, 0.9333], ["P", 0.1117, 0.3568, 0.7274], ["La", 0.1852, 0.4893, 0.3979], ["La", 0.7744, 0.8935, 0.5163], ["O", 0.7517, 0.3513, 0.5077], ["O", 0.9396, 0.3974, 0.0502], ["O", 0.4691, 0.2444, 0.5317], ["O", 0.8103, 0.4864, 0.6728], ["O", 0.6596, 0.5558, 0.4813], ["O", 0.9363, 0.6788, 0.8337], ["O", 0.2444, 0.9623, 0.6691], ["O", 0.858, 0.6612, 0.1698], ["O", 0.6011, 0.4015, 0.6696], ["La", 0.4557, 0.893, 0.3893], ["La", 0.5254, 0.4563, 0.88], ["La", 0.8871, 0.8735, 0.8108], ["P", 0.1665, 0.9501, 0.7812], ["O", 0.2411, 0.1099, 0.1166], ["O", 0.4768, 0.8432, 0.1871], ["O", 0.5024, 0.1014, 0.0401], ["O", 0.5987, 0.7654, 0.5348], ["O", 0.593, 0.6574, 0.0479], ["O", 0.4977, 0.8249, 0.9256], ["La", 0.7407, 0.132, 0.3062], ["La", 0.3576, 0.9379, 0.0592], ["O", 0.1355, 0.4784, 0.7748], ["La", 0.1309, 0.8675, 0.4959], ["O", 0.3666, 0.4545, 0.2849], ["P", 0.9024, 0.0127, 0.0472], ["P", 0.6193, 0.3441, 0.1765], ["O", 0.2124, 0.661, 0.2964], ["O", 0.043, 0.8975, 0.3177], ["O", 0.9211, 0.204, 0.3468], ["O", 0.047, 0.4531, 0.2317]]}, "run_times": ["r²SCAN and HSE06 on the channel's crystal in our DFT code (4 atoms): 11 s on 16 vCPUs (Intel Xeon).", "melt, quench and vibrations of the glass with PET-MAD, 6 runs (95 atoms): 1,522 to 2,296 s each on 4 vCPUs (AMD EPYC).", "r²SCAN relaxation of the glass in our DFT code, 6 runs (95 atoms): 286 to 818 s each on 16 vCPUs (AMD EPYC).", "levels of the glass in our DFT code, once with HSE06 and twice with dielectric-dependent PBE0, 6 runs (95 atoms): 222 to 416 s each on 16 vCPUs (AMD EPYC, Intel Xeon).", "melt and quench of the insulator on the channel with PET-MAD, 10 runs (278 atoms): 1,310 to 2,300 s each on 16 vCPUs (AMD EPYC).", "r²SCAN relaxation of the stack in our DFT code, 10 runs (368 atoms): 522 to 1,281 s each on 16 vCPUs (Intel Xeon)."]}